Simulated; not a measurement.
{"formula": "C10H8Cl2F4Hg2O2", "space_group": "P-1", "property": "electric field gradients and quadrupole couplings", "method": {"name": "r²SCAN+rVV10", "program": "dft", "known_error": "These runs use's own PAW data, which differ from the ground state's."}, "notes": ["The gradients are for atoms at rest. Vzz is the tensor's principal value of largest size. A coupling is the size of eQVzz/h, for the isotope's tabulated quadrupole moment Q (Stone, IAEA, INDC(NDS)-0833, 2021). A site's number counts its element's sites in the structure's order.", "Spin–orbit coupling is left out, which can move the gradients at and beside Hg. In our tests it moved some heavy elements' by next to nothing, and Bi's in Bi₂Se₃ by over half.", "Our tests had no ²H. Where water or a CH₃, NH₃ or NH₄ group turns, a measured coupling is an average, and can be far smaller.", "The remaining notes are on the crystal's structure and ground state.", "In a crystal of molecules, the gap in r²SCAN+rVV10 was typically 35 to 45% narrower than by G₀W₀ in our tests."], "caution": "Some of these results are doubtful; see the notes after them.", "structure": {"cell": {"a": 7.491, "b": 9.742, "c": 10.852, "alpha": 70.33, "beta": 88.86, "gamma": 67.39}, "sites": [["Hg", "2i", 0.1154, 0.272, 0.1263], ["Hg", "2i", 0.3623, 0.8875, 0.9436], ["H", "2i", -0.0049, 0.7634, 0.187], ["H", "2i", 0.1577, 0.5493, 0.475], ["H", "2i", 0.1113, 0.1978, 0.6734], ["H", "2i", 0.25, 0.6865, 0.3742], ["H", "2i", 0.2645, 0.5219, 0.3325], ["H", "2i", 0.2429, 0.594, 0.7085], ["H", "2i", 0.4308, 0.4645, 0.8441], ["H", "2i", 0.5498, 0.5586, 0.3121], ["C", "2i", 0.019, 0.29, 0.7097], ["C", "2i", 0.1755, 0.6101, 0.3739], ["C", "2i", 0.2516, 0.3597, 0.7941], ["C", "2i", 0.3043, 0.876, 0.6814], ["C", "2i", 0.3223, 0.215, 0.3792], ["C", "2i", 0.3396, 0.8584, 0.5605], ["C", "2i", 0.3569, 0.1997, 0.2578], ["C", "2i", 0.3499, 0.4727, 0.758], ["C", "2i", 0.4515, 0.8486, 0.7729], ["C", "2i", 0.471, 0.1879, 0.4702], ["O", "2i", 0.1172, 0.3961, 0.6981], ["O", "2i", 0.291, 0.2456, 0.8975], ["Cl", "2i", 0.1786, 0.612, 0.0141], ["Cl", "2i", 0.2391, 0.9352, 0.131], ["F", "2i", 0.1182, 0.9199, 0.7075], ["F", "2i", 0.141, 0.2575, 0.4141], ["F", "2i", 0.1945, 0.8863, 0.4745], ["F", "2i", 0.4344, 0.2052, 0.586]], "relaxed_in": "r²SCAN+rVV10", "starting_structure": "a measured one from the Crystallography Open Database"}, "values": {"sites": {"Hg1": {"Vzz_1e21_V_per_m2": -73.3, "asymmetry": 0.19, "Vzz_axis": "towards a neighbouring C", "isotope": "201Hg", "quadrupole_coupling_size_MHz": 686, "highest_NQR_line_MHz": 345}, "Hg2": {"Vzz_1e21_V_per_m2": -77.0, "asymmetry": 0.04, "Vzz_axis": "towards a neighbouring C", "isotope": "201Hg", "quadrupole_coupling_size_MHz": 721, "highest_NQR_line_MHz": 360}, "H1": {"Vzz_1e21_V_per_m2": 2.57, "asymmetry": 0.07, "isotope": "2H", "quadrupole_coupling_size_MHz": 0.177, "highest_NQR_line_MHz": 0.136}, "H2": {"Vzz_1e21_V_per_m2": 2.64, "asymmetry": 0.03, "isotope": "2H", "quadrupole_coupling_size_MHz": 0.183, "highest_NQR_line_MHz": 0.138}, "H3": {"Vzz_1e21_V_per_m2": 2.61, "asymmetry": 0.08, "isotope": "2H", "quadrupole_coupling_size_MHz": 0.18, "highest_NQR_line_MHz": 0.139}, "H4": {"Vzz_1e21_V_per_m2": 2.71, "asymmetry": 0.03, "isotope": "2H", "quadrupole_coupling_size_MHz": 0.187, "highest_NQR_line_MHz": 0.142}, "H5": {"Vzz_1e21_V_per_m2": 2.7, "asymmetry": 0.03, "isotope": "2H", "quadrupole_coupling_size_MHz": 0.186, "highest_NQR_line_MHz": 0.141}, "H6": {"Vzz_1e21_V_per_m2": 2.71, "asymmetry": 0.04, "isotope": "2H", "quadrupole_coupling_size_MHz": 0.187, "highest_NQR_line_MHz": 0.142}, "H7": {"Vzz_1e21_V_per_m2": 2.71, "asymmetry": 0.05, "isotope": "2H", "quadrupole_coupling_size_MHz": 0.187, "highest_NQR_line_MHz": 0.143}, "H8": {"Vzz_1e21_V_per_m2": 2.68, "asymmetry": 0.03, "isotope": "2H", "quadrupole_coupling_size_MHz": 0.186, "highest_NQR_line_MHz": 0.141}, "C1": {"Vzz_1e21_V_per_m2": 5.32, "asymmetry": 0.18}, "C2": {"Vzz_1e21_V_per_m2": 0.81, "asymmetry": 0.36}, "C3": {"Vzz_1e21_V_per_m2": 4.13, "asymmetry": 0.82}, "C4": {"Vzz_1e21_V_per_m2": 3.98, "asymmetry": 0.8}, "C5": {"Vzz_1e21_V_per_m2": 3.91, "asymmetry": 0.8}, "C6": {"Vzz_1e21_V_per_m2": 3.9, "asymmetry": 0.69}, "C7": {"Vzz_1e21_V_per_m2": 1.86, "asymmetry": 0.48}, "C8": {"Vzz_1e21_V_per_m2": 1.05, "asymmetry": 0.45}, "C9": {"Vzz_1e21_V_per_m2": 1.84, "asymmetry": 0.5}, "C10": {"Vzz_1e21_V_per_m2": 4.02, "asymmetry": 0.66}, "O1": {"Vzz_1e21_V_per_m2": 14.7, "asymmetry": 0.23, "isotope": "17O", "quadrupole_coupling_size_MHz": 9.09, "highest_NQR_line_MHz": 2.7}, "O2": {"Vzz_1e21_V_per_m2": -14.0, "asymmetry": 0.15, "isotope": "17O", "quadrupole_coupling_size_MHz": 8.64, "highest_NQR_line_MHz": 2.58}, "Cl1": {"Vzz_1e21_V_per_m2": 18.4, "asymmetry": 0.2, "isotope": "35Cl", "quadrupole_coupling_size_MHz": 36.3, "highest_NQR_line_MHz": 18.3}, "Cl2": {"Vzz_1e21_V_per_m2": 18.7, "asymmetry": 0.16, "isotope": "35Cl", "quadrupole_coupling_size_MHz": 37.0, "highest_NQR_line_MHz": 18.6}, "F1": {"Vzz_1e21_V_per_m2": 27.7, "asymmetry": 0.16}, "F2": {"Vzz_1e21_V_per_m2": 27.8, "asymmetry": 0.12}, "F3": {"Vzz_1e21_V_per_m2": 28.5, "asymmetry": 0.15}, "F4": {"Vzz_1e21_V_per_m2": 28.5, "asymmetry": 0.15}}}, "ground_state": {"method": "r²SCAN+rVV10", "program": "dft", "energy_above_hull_meV_per_atom": 314, "magnetic_order": "none"}, "notes_on_the_results": {"notes": ["We haven't compared a gradient at Hg1 and Hg2 with measurement, so the known error doesn't cover it.", "Where the asymmetry is near 1, Vzz's sign and axis say little.", "The remaining notes are on the crystal's structure and ground state.", "The crystal's relaxation moved far from the starting structure.", "Its volume ends 7% smaller than in the measured structure from which it began. The calculation leaves out thermal and zero-point expansion."]}, "run_times": {"this_property": ["r²SCAN+rVV10 single point with electric field gradients (56 atoms, 60 k-points): 2.4 min on 4 vCPUs (Intel Xeon)."]}}